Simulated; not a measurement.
{"material": "amorphous SiO₂/largely crystalline HfO₂ with an oxide layer of 75% Rb and 25% Nb", "family": "dipole layers between amorphous silica and largely crystalline hafnia", "design": {"dopant": "Nb", "codopant": "Rb", "share": 75}, "added_cations_1e14_per_cm2": {"Nb": 1.81, "Rb": 5.44}, "method": "Learned potentials made this structure. NEP89 quenched the two films, and PET-MAD relaxed them, and then, with every mass set to 25 u, melted the middle of the stack at 5000 K, held it at 3200 K for 4.5 ps, cooled it to 1400 K in 9 ps and then to 100 K, and relaxed it. r²SCAN at 500 eV (PAW, Γ point, dipole correction) then relaxed it for up to 12 steps, towards 0.12 eV/Å. Atoms tagged 0 stayed where the potentials put them, and those tagged 2 moved as one body. The undoped stacks' and crystalline oxides' values were calculated beforehand in the DFT code, with the same PAW files. A threshold shift is the vacuum step of a blank, which is the same stack with a layer of HfO₂, less this stack's.", "check_against_measurements": "This method missed its check: for six elements, differences between mean shifts were 0.32 V off, where 0.25 was allowed and predicting no change gives 0.44. That supports a large change's direction, and not its size. The other quantities are unchecked. No measured shift was compared for Nb. No measured shift was compared for Rb.", "limits": "There is no silicon channel, gate metal or fixed charge, and the layer was put at the interface by hand. The potentials have no explicit long-range electrostatics. PET-MAD's energies favour large dipoles more than r²SCAN's do, so it probably exaggerates differences between layers. The slab's free faces can set its gap. The melt's height is fixed by an assumed volume for each oxide, which the added thickness mostly repeats.", "note": "This is one small glass. Its step scatters from glass to glass by 0.6 to 1.2 V, depending on the layer, so only the mean of many is a prediction. A state's shares are as the DFT code divides it among the atoms, and another division would give other shares.", "zero_of_the_shifts": "The blank only adds HfO₂ to HfO₂, which should shift nothing, yet its vacuum step lies 0.26 ± 0.05 V from that of the stack with no layer, for an unknown cause. So the zero of these shifts is unsure by about that much, and those from the blank were mostly more negative than the measured ones.", "threshold_shift_of_all_cells_V": {"mean": -1.664, "standard_error": 0.115, "cells": 126, "mean_from_the_stack_with_no_layer": -1.396}, "r2SCAN": {"vacuum_step_hafnia_less_silica_eV": -0.388, "slab_gap_eV": 4.135, "highest_filled_state_shares": {"O": 0.93, "Si": 0.05, "Hf": 0.0, "Rb": 0.01, "Nb": 0.0}, "lowest_empty_state_shares": {"O": 0.38, "Si": 0.01, "Hf": 0.26, "Rb": 0.01, "Nb": 0.34}, "threshold_shift_V": -1.201, "largest_force_left_eV_per_angstrom": 0.069, "dopants": {"Nb": {"effective_coordination_number": 4.32, "oxygen_bond_angstrom": 1.908, "share_of_its_oxygens_on_Si": 0.1, "share_of_its_oxygens_on_Hf": 0.7}, "Rb": {"effective_coordination_number": 5.98, "oxygen_bond_angstrom": 2.909, "share_of_its_oxygens_on_Si": 0.73, "share_of_its_oxygens_on_Hf": 0.27}}, "Si_O_Si_bridges": 45, "oxygens_on_one_Si": 6, "O_O_bonds": 0}, "structure_from_the_learned_potentials": {"cell_angstrom": [10.5, 10.5, 30.0], "elements": "O Si O O Si O O O O O O O Si Si O O Si Si O O Si O O O O O O Si Si O Si Si O Si Si Si O Si O O O Si Si O O O O O Si Si O O Si Si O O O O O O Si O O O O Si O O O O Si O O O O Hf O O Hf O O O O O O O Hf O O O O O O Hf O O O O Hf O O O Hf Hf O O Hf Hf O O O O O O O O Hf O Hf O Hf Hf O Hf O Hf O Hf O Hf Hf O Hf O O Hf O Hf Hf O O Hf O Hf O Rb Nb O Nb O Rb Rb O O Rb O O O Rb Rb", "tags": "1110101000100111000001001001111110110001010111110001001000010100101100101222221122111122212121221122121111222111111212221222212121112121222112111111111111111111", "positions_angstrom": [[3.298, 4.794, 10.812], [2.13, 8.022, 12.303], [10.317, 1.882, 11.247], [10.174, 3.996, 5.496], [6.775, 1.848, 13.531], [6.128, 1.006, 5.974], [5.635, 0.653, 12.997], [4.032, 7.667, 8.598], [0.287, 7.834, 7.812], [8.171, 8.088, 8.162], [7.332, 1.357, 14.949], [9.475, 1.37, 5.888], [5.433, 10.312, 6.869], [3.348, 3.562, 9.687], [9.923, 8.462, 10.104], [8.99, 10.236, 11.7], [9.619, 8.668, 8.562], [2.504, 10.096, 7.13], [2.319, 4.42, 5.875], [2.261, 8.677, 6.328], [0.765, 8.012, 6.268], [6.951, 6.945, 10.279], [1.303, 0.606, 6.757], [10.314, 9.224, 5.657], [8.638, 7.668, 12.236], [5.412, 8.695, 6.551], [7.575, 3.194, 5.798], [2.595, 4.871, 12.314], [5.586, 10.13, 11.634], [4.478, 2.506, 9.991], [7.092, 7.331, 11.864], [8.801, 1.278, 11.2], [10.06, 4.224, 10.13], [4.936, 7.294, 7.294], [6.558, 4.993, 14.088], [0.615, 3.235, 10.843], [6.409, 2.52, 8.101], [6.594, 1.3, 9.162], [6.242, 6.45, 7.741], [1.839, 2.864, 9.855], [8.523, 5.543, 8.72], [9.679, 8.779, 11.652], [10.264, 0.127, 6.541], [8.181, 1.58, 9.705], [1.144, 4.011, 12.152], [3.002, 8.922, 13.249], [6.716, 6.001, 12.729], [6.272, 8.718, 12.143], [9.132, 2.937, 6.205], [0.816, 5.0, 6.129], [6.099, 10.469, 8.352], [2.376, 8.031, 10.676], [6.217, 2.586, 6.476], [9.75, 4.507, 8.594], [2.09, 6.413, 12.652], [9.269, 3.171, 7.809], [0.504, 5.069, 7.727], [4.152, 6.164, 6.417], [0.719, 6.55, 5.564], [4.337, 9.626, 10.701], [3.755, 4.588, 6.648], [3.376, 4.197, 13.478], [2.544, 9.824, 8.722], [3.454, 4.271, 8.211], [0.532, 8.576, 12.496], [7.463, 6.754, 8.734], [6.256, 3.43, 13.577], [7.928, 1.991, 12.368], [3.888, 0.28, 6.728], [4.923, 3.544, 6.149], [3.375, 8.773, 9.663], [9.679, 10.195, 8.004], [1.396, 0.602, 20.29], [2.73, 2.419, 22.484], [0.004, 2.411, 22.678], [4.134, 7.66, 22.974], [2.762, 0.662, 24.434], [8.013, 0.663, 24.435], [8.035, 6.166, 20.11], [0.682, 7.343, 16.544], [10.498, 5.907, 22.683], [8.008, 4.162, 24.449], [8.982, 2.396, 18.855], [6.742, 7.958, 20.142], [6.133, 2.666, 19.698], [8.609, 10.187, 18.495], [9.38, 4.158, 22.974], [2.758, 4.159, 24.444], [0.323, 0.656, 24.493], [9.21, 7.665, 20.955], [2.721, 5.905, 22.486], [7.904, 4.992, 15.028], [7.971, 5.905, 22.488], [5.077, 7.441, 19.175], [7.98, 2.421, 22.488], [0.004, 9.406, 22.675], [5.689, 4.16, 17.282], [3.841, 7.592, 20.872], [1.471, 2.41, 24.066], [8.01, 7.658, 24.439], [8.996, 7.599, 18.577], [5.569, 7.665, 24.504], [6.949, 5.52, 16.818], [5.178, 0.793, 19.132], [0.791, 5.749, 18.778], [3.748, 4.14, 20.831], [4.134, 4.162, 22.973], [6.722, 2.413, 24.071], [5.25, 9.41, 22.682], [3.763, 2.342, 18.788], [9.287, 0.618, 20.813], [1.204, 4.1, 20.624], [6.131, 5.58, 19.809], [1.467, 7.73, 20.082], [6.254, 0.487, 17.478], [0.319, 7.659, 24.498], [4.901, 4.122, 19.09], [5.574, 0.662, 24.496], [9.386, 7.656, 22.971], [5.566, 4.162, 24.502], [8.178, 9.339, 20.27], [4.139, 0.664, 22.97], [2.758, 7.658, 24.441], [6.718, 5.911, 24.074], [5.255, 2.414, 22.681], [7.858, 2.134, 20.446], [5.247, 5.913, 22.687], [2.586, 9.433, 20.314], [2.728, 9.409, 22.485], [2.323, 5.866, 20.378], [10.382, 0.768, 18.7], [8.931, 4.235, 20.763], [1.47, 9.406, 24.066], [8.48, 5.128, 18.316], [7.98, 9.409, 22.486], [10.219, 4.04, 19.136], [0.316, 4.157, 24.5], [9.39, 0.658, 22.968], [6.72, 9.41, 24.068], [3.878, 0.689, 20.84], [6.007, 7.148, 17.438], [1.466, 5.906, 24.07], [6.725, 0.351, 20.377], [2.399, 2.381, 20.326], [8.094, 9.248, 15.773], [2.963, 1.487, 12.504], [7.996, 0.303, 16.558], [0.958, 9.502, 18.358], [0.313, 7.637, 18.269], [6.296, 0.668, 10.655], [0.942, 9.732, 15.24], [3.088, 5.183, 15.959], [5.585, 5.753, 15.097], [3.655, 5.874, 18.821], [5.276, 8.639, 15.071], [4.16, 9.373, 18.943], [1.008, 2.536, 18.641], [9.829, 0.919, 16.702], [10.185, 6.102, 14.179], [6.492, 4.105, 10.707]]}, "structure_after_r2SCAN": {"cell_angstrom": [10.5, 10.5, 30.0], "elements": "O Si O O Si O O O O O O O Si Si O O Si Si O O Si O O O O O O Si Si O Si Si O Si Si Si O Si O O O Si Si O O O O O Si Si O O Si Si O O O O O O Si O O O O Si O O O O Si O O O O Hf O O Hf O O O O O O O Hf O O O O O O Hf O O O O Hf O O O Hf Hf O O Hf Hf O O O O O O O O Hf O Hf O Hf Hf O Hf O Hf O Hf O Hf Hf O Hf O O Hf O Hf Hf O O Hf O Hf O Rb Nb O Nb O Rb Rb O O Rb O O O Rb Rb", "tags": "1110101000100111000001001001111110110001010111110001001000010100101100101222221122111122212121221122121111222111111212221222212121112121222112111111111111111111", "positions_angstrom": [[3.34, 4.671, 10.798], [2.068, 7.916, 12.265], [10.289, 1.838, 11.226], [10.174, 3.996, 5.496], [6.618, 1.842, 13.425], [6.128, 1.006, 5.974], [5.498, 0.656, 12.897], [4.032, 7.667, 8.598], [0.287, 7.834, 7.812], [8.171, 8.088, 8.162], [7.045, 1.429, 14.9], [9.475, 1.37, 5.888], [5.433, 10.312, 6.869], [3.375, 3.467, 9.648], [9.9, 8.425, 10.099], [8.996, 10.196, 11.698], [9.619, 8.668, 8.562], [2.504, 10.096, 7.13], [2.319, 4.42, 5.875], [2.261, 8.677, 6.328], [0.765, 8.012, 6.268], [6.904, 6.956, 10.245], [1.303, 0.606, 6.757], [10.314, 9.224, 5.657], [8.548, 7.635, 12.212], [5.412, 8.695, 6.551], [7.575, 3.194, 5.798], [2.601, 4.756, 12.276], [5.526, 10.109, 11.591], [4.527, 2.408, 9.893], [7.002, 7.324, 11.834], [8.765, 1.236, 11.203], [10.082, 4.192, 10.114], [4.936, 7.294, 7.294], [6.336, 4.927, 13.924], [0.622, 3.155, 10.787], [6.409, 2.52, 8.101], [6.594, 1.3, 9.162], [6.242, 6.45, 7.741], [1.856, 2.78, 9.812], [8.523, 5.543, 8.72], [9.623, 8.713, 11.644], [10.264, 0.127, 6.541], [8.168, 1.615, 9.71], [1.147, 3.921, 12.096], [2.888, 8.854, 13.216], [6.604, 5.968, 12.623], [6.168, 8.686, 12.118], [9.132, 2.937, 6.205], [0.816, 5.0, 6.129], [6.099, 10.469, 8.352], [2.34, 7.974, 10.644], [6.217, 2.586, 6.476], [9.75, 4.507, 8.594], [2.109, 6.306, 12.608], [9.269, 3.171, 7.809], [0.504, 5.069, 7.727], [4.152, 6.164, 6.417], [0.719, 6.55, 5.564], [4.268, 9.633, 10.679], [3.755, 4.588, 6.648], [3.321, 4.035, 13.447], [2.544, 9.824, 8.722], [3.454, 4.271, 8.211], [0.46, 8.402, 12.472], [7.463, 6.754, 8.734], [6.086, 3.403, 13.318], [7.892, 1.926, 12.381], [3.888, 0.28, 6.728], [4.923, 3.544, 6.149], [3.34, 8.75, 9.655], [9.679, 10.195, 8.004], [0.809, 0.253, 20.092], [2.105, 2.027, 22.197], [-0.621, 2.018, 22.392], [3.509, 7.268, 22.687], [2.137, 0.27, 24.148], [7.389, 0.27, 24.148], [7.413, 5.757, 19.932], [0.173, 7.059, 16.335], [9.873, 5.515, 22.396], [7.383, 3.769, 24.163], [8.405, 2.022, 18.588], [6.144, 7.562, 19.939], [5.545, 2.294, 19.4], [8.061, 9.838, 18.212], [8.756, 3.765, 22.688], [2.133, 3.767, 24.158], [-0.302, 0.264, 24.207], [8.624, 7.27, 20.656], [2.097, 5.513, 22.2], [7.611, 4.86, 14.944], [7.346, 5.513, 22.202], [4.488, 7.071, 18.951], [7.356, 2.029, 22.202], [-0.62, 9.013, 22.388], [5.174, 3.92, 16.989], [3.222, 7.217, 20.592], [0.847, 2.018, 23.78], [7.386, 7.266, 24.153], [8.38, 7.266, 18.26], [4.945, 7.273, 24.217], [6.476, 5.297, 16.657], [4.596, 0.413, 18.816], [0.209, 5.369, 18.498], [3.168, 3.752, 20.524], [3.509, 3.769, 22.687], [6.098, 2.021, 23.784], [4.626, 9.018, 22.395], [3.189, 1.966, 18.464], [8.68, 0.221, 20.53], [0.612, 3.736, 20.381], [5.529, 5.199, 19.536], [0.855, 7.324, 19.854], [5.711, 0.173, 17.177], [-0.305, 7.266, 24.212], [4.318, 3.739, 18.754], [4.949, 0.269, 24.21], [8.761, 7.264, 22.684], [4.942, 3.769, 24.216], [7.578, 8.942, 19.962], [3.515, 0.271, 22.683], [2.134, 7.266, 24.155], [6.093, 5.518, 23.787], [4.63, 2.022, 22.394], [7.254, 1.746, 20.16], [4.622, 5.521, 22.401], [1.965, 9.059, 20.013], [2.104, 9.016, 22.199], [1.74, 5.48, 20.098], [9.836, 0.403, 18.517], [8.332, 3.825, 20.518], [0.846, 9.014, 23.78], [7.929, 4.776, 18.143], [7.356, 9.016, 22.2], [9.641, 3.67, 18.902], [-0.308, 3.765, 24.214], [8.766, 0.265, 22.682], [6.096, 9.018, 23.782], [3.288, 0.313, 20.536], [5.448, 6.886, 17.233], [0.842, 5.513, 23.784], [6.136, -0.042, 20.044], [1.839, 2.017, 20.049], [7.594, 9.165, 15.38], [2.791, 1.36, 12.705], [7.538, 0.112, 16.342], [0.434, 9.125, 18.217], [-0.283, 7.263, 18.058], [6.374, 0.548, 10.629], [0.668, 9.498, 15.196], [2.76, 5.276, 15.724], [5.293, 5.66, 14.869], [3.078, 5.505, 18.536], [4.915, 8.532, 15.03], [3.566, 8.996, 18.645], [0.445, 2.168, 18.42], [9.413, 0.588, 16.513], [9.964, 5.719, 13.947], [6.504, 4.112, 10.588]]}, "run_times": ["melt and quench of 2 cells with the learned potential PET-MAD, 64 runs (160 atoms): 2,134 to 6,205 s each on 4 vCPUs (AMD EPYC, Intel Xeon).", "r²SCAN relaxation, 126 runs (160 atoms): 122 to 906 s each on 16 vCPUs (AMD EPYC, Intel Xeon).", "HSE06 single point, 4 runs (160 atoms): 405 to 897 s each on 16 vCPUs (AMD EPYC, Intel Xeon)."]}